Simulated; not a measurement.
{"formula": "C7H7NO6Sr", "space_group": "P-1", "property": "point defect", "of": {"defect": "N vacancy"}, "method": {"name": "r²SCAN+rVV10 supercell at one k-point, searched from several starting structures in PBEsol, corrected for its size, and set against HSE06's band edges", "program": "VASP 6.6.1, with our DFT code for the band edges and the permittivity, our DFT code for the search for higher spins, and pydefect 0.10.1 for the correction", "known_error": "Seven anion vacancies' levels were 0.6 eV from measured ones on average; formation energies were 0.5 eV off for Schottky and Frenkel pairs, nearly all in halides, and a like calculation of neutral oxygen vacancies was 0.8 eV off."}, "notes": ["Charges from +3 to −1 were calculated, in a supercell of 88 atoms whose images lie 9.2 Å apart. There, at one mean-value k-point, away from Γ, VASP relaxed 15 defect structures with PBEsol, and then, with r²SCAN+rVV10, the best at each charge that the defect held. A relaxation stops, often at its first step in the second functional, once it is predicted to gain under 4 meV more in the first or 8 meV in the second, and that gain is counted. One that runs out of steps may have up to 50 meV left. The size correction (after Kumagai and Oba) uses a static permittivity of 3.7 to 5.4 by axis.", "The remaining notes are on the crystal's structure and ground state.", "The gap in r²SCAN+rVV10 is typically 20 to 30% too narrow, by our tests."], "caution": "Some of these results are doubtful; see the notes after them.", "values": {"host_band_gap_eV": 4.77, "stable_charges": null, "transition_levels": [{"charges": "+1/0", "above_valence_band_eV": null, "below_conduction_band_eV": null}, {"charges": "0/-1", "above_valence_band_eV": 2.89, "below_conduction_band_eV": 1.87}], "formation_energy_with_fermi_level_at_valence_band_top_eV": {"+1": null, "0": 1.36, "-1": 4.26}, "formation_energy_with_fermi_level_in_mid_gap_eV": 1.36, "growth_for_these_energies": {"chemical_potentials_from_elements_at_0_K_eV": {"N": -0.54}, "in_equilibrium_with": ["the phases into which the crystal would decompose, in its place", "elemental C", "solid H₂O from the Materials Project", "solid SrCO₃ from the Materials Project", "solid (NH₄)₂CO₃·H₂O from OQMD", "solid Sr(OH)₂·8H₂O from the Materials Project"]}, "opposite_growth": {"chemical_potentials_from_elements_at_0_K_eV": {"N": -0.46}, "in_equilibrium_with": ["the phases into which the crystal would decompose, in its place", "elemental C", "solid H₂O from the Materials Project", "solid (NH₄)₂CO₃·H₂O from OQMD", "solid (NH₄)₄(CO₃)(HCO₃)₂·H₂O from the Materials Project"], "adds_to_formation_energy_eV": 0.08}, "unpaired_electrons": {"+1": 2, "0": 1, "-1": 0}, "capture_of_a_carrier": {"charge_before": -1, "captures": "hole", "zero_phonon_line_eV": 2.89, "relaxation_energy_eV": 0.66, "mean_phonon_energy_meV": 137, "huang_rhys_factor": null, "classical_barrier_to_nonradiative_capture_eV": null, "emission_peak_if_radiative_eV": 2.23, "emission_width_at_300_K_eV": 0.72}}, "structure": {"cell": {"a": 7.656, "b": 7.966, "c": 8.036, "alpha": 88.43, "beta": 71.37, "gamma": 72.68}, "sites": [["Sr", "2i", 0.1929, 0.151, 0.369], ["C", "2i", 0.1304, 0.872, 0.1738], ["C", "2i", 0.1762, 0.6948, 0.0844], ["C", "2i", 0.1825, 0.6757, 0.9114], ["C", "2i", 0.2108, 0.4854, 0.6554], ["C", "2i", 0.211, 0.5436, 0.1752], ["C", "2i", 0.2239, 0.5077, 0.8353], ["C", "2i", 0.2608, 0.3639, 0.9358], ["O", "2i", 0.0275, 0.9023, 0.3335], ["O", "2i", 0.1325, 0.6229, 0.5915], ["O", "2i", 0.201, 0.9846, 0.0864], ["O", "2i", 0.2743, 0.3331, 0.5788], ["O", "2i", 0.3518, 0.8509, 0.4703], ["O", "2i", 0.4445, 0.9351, 0.7574], ["N", "2i", 0.2533, 0.3809, 0.1033], ["H", "2i", 0.1478, 0.7902, 0.8385], ["H", "2i", 0.2021, 0.5553, 0.3124], ["H", "2i", 0.2924, 0.2313, 0.8803], ["H", "2i", 0.2794, 0.7664, 0.5071], ["H", "2i", 0.3558, 0.9411, 0.8785], ["H", "2i", 0.3782, 0.9192, 0.6766], ["H", "2i", 0.4899, 0.7836, 0.4284]], "relaxed_in": "r²SCAN+rVV10", "starting_structure": "a measured one from the Crystallography Open Database"}, "ground_state": {"method": "r²SCAN+rVV10", "program": "our DFT code", "energy_above_hull_meV_per_atom": 145, "magnetic_order": "none"}, "notes_on_the_results": {"notes": ["Aligned by the mean electrostatic potential, HSE06's valence-band top lies 0.67 eV below r²SCAN+rVV10's, and its conduction-band bottom 0.45 eV above r²SCAN+rVV10's, whose gap is 3.65 eV with the supercell's settings. Unless it is said below, a deep level stays put while those edges move, so its depth changes by that edge's shift.", "At a charge of +1, with two unpaired electrons and 73% of the atoms' spin on five C, one H atom nearby moves 1.4 Å, and then has 1 C at 1.09 Å, while one other H atom moves 1.0 Å, and two C have formed a bond of 1.42 Å. At a charge of 0, with one unpaired electron and 72% of the atoms' spin on three C, one H atom nearby moves 1.1 Å, and then has 1 C at 1.08 Å, while one other H atom moves 0.9 Å, and two C have formed a bond of 1.44 Å. At a charge of −1, its 2 nearest C (at first 1.34 Å away) move about 0.2 Å inwards, and two C have formed a bond of 1.39 Å.", "By these energies the crystal can't form from H₂, N₂ and O₂ at 1000 K and 1 bar (−0.71 eV for H, −1.03 eV for N and −1.10 eV for O), so, of the growths that its competing phases allow, the one that needs the least of those gases is taken, whether or not it is the best. These energies put the crystal 145 meV per atom above its competing phases of other formulas, so it is taken as level with them, which narrows the chemical potentials' range or fixes them.", "Where a closed shell's last filled and first empty orbitals lay close in energy and were at least partly localised, our DFT code relaxed it in r²SCAN+rVV10 both without spin and as a triplet. For the charge of +1, where they lay 0.38 eV apart, the triplet was then relaxed in VASP too, and there it lies 0.21 eV lower than the closed shell, and so takes its place. No state with opposed spins and no net moment was sought.", "At a charge of −1 the defect can capture a hole from the valence-band top, which frees 2.89 eV. The atoms then move, by 2.5 amu^½ Å in mass-weighted distance, and give 0.66 eV to phonons, so the emission peaks at 2.23 eV. Of that relaxation, 0.30 eV is the correction for the cell's size, mostly for the ions' polarisation beyond it. The motion and its forces are only those within the cell. By the forces that set off that motion, the phonons' mean energy is 137 meV. That makes the band 0.71 eV wide at half its height in the cold, and 0.72 eV at 300 K. The classical barrier to capture and the Huang–Rhys factor are too sensitive to the small forces that were left on the initial structure to be given. Any error in HSE06's gap passes into these energies. Stiff modes rule the phonons' mean energy, and far softer ones the atoms' motion, so a Huang–Rhys factor made from that energy couldn't be trusted. The hole is taken from its band's edge, though by this method it first traps itself in this crystal, by 0.77 eV, which would lower the zero-phonon line by as much. In our tests in GaN, this method's emission peaks were 0.15 to 0.9 eV too low.", "This method gives each carrier all of its band edge's move from r²SCAN to HSE06, or none of it, though a carrier may really take a part. Carriers that several atoms near the defect share are given none, which may leave the calculated state too low at a charge of +1. So the energy at a charge of +1 turns on that, and isn't settled. That leaves the list of stable charges and the level (+1/0) unsettled.", "These numbers aren't settled, and are only for information. The charges that came out stable are +1, 0 and −1. With the Fermi level at the valence-band top, the formation energy came out at 0.63 eV at a charge of +1. Counted from the valence-band top, the runs put the level (+1/0) at 0.73 eV.", "With the Fermi level less than 0.51 eV below the conduction-band bottom its energy is below zero, so it would form until it had pushed the Fermi level back. No growth is in equilibrium with so unstable a crystal. Its own atoms' chemical potentials are on average 0.15 eV higher than those that are used, and one element's may be many times that, which would shift the formation energies, but not the levels.", "By this method, the last hole at a charge of +1 is bound hardly more deeply, if at all, than one that traps itself in the perfect crystal, which gains 0.77 eV with its self-interaction avoided. So it may belong or pass to the host, and that charge may not be stable. Each charge's spin was chosen at a k-point that splits degenerate levels, and in PBEsol unless another came close there or a triplet was run as above, so a higher one may be the true one. Only the nearest neighbours are listed, so longer bonds may be left out. HSE06 often makes so wide a gap too narrow, by a few tenths of an eV or, in the widest, by over 2 eV, so levels may lie further from one edge or both than is given, and one just inside the true gap may be missed. The edges' error also passes into the formation energies of charged states, and of those with a shallow or localised carrier."]}, "run_times": {"this_property": ["Our DFT code, r²SCAN single point, 2 runs (44 atoms): 8 s (3×3×3 k-mesh) and 19 s (96 k-points) on 16 vCPUs (AMD EPYC).", "Our DFT code, r²SCAN single point with band energies, 3 runs (44 atoms, 3×3×3 k-mesh): from 11 s (bands at 15 k-points) to 22 s (bands at 124 k-points) on 16 vCPUs (AMD EPYC), summing to 50 s.", "Our DFT code, HSE06 single point with band energies (44 atoms, 12 k-points, bands at 5 k-points): 4.3 min on 16 vCPUs (Intel Xeon).", "Our DFT code, r²SCAN single point with band energies (44 atoms, 48 k-points, bands at 4 k-points): 18 s on 16 vCPUs (Intel Xeon).", "Our DFT code, r²SCAN DFPT Γ-point phonons, permittivity and Born charges with their ground state (44 atoms, 3×3×3 k-mesh, further k-points of its own for the field's response): 2.6 min on 16 vCPUs (Intel Xeon).", "pydefect, finite-size charge corrections, 20 runs: 2 to 3 s each on 4 vCPUs (AMD EPYC), summing to 43 s.", "Our DFT code, r²SCAN+rVV10 relaxation of a supercell's atoms, to compare its spins, 2 runs (87 atoms, 1 k-point): 80 s (4 steps) and 2.8 min (spin-polarised, 6 steps) on 4 vCPUs (Intel Xeon).", "Its runs, timed or not, include those on the perfect crystal, and any on an element, but not those behind its hull of competing phases."]}}